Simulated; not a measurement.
{"formula": "Pd3Ag4", "space_group": "C2/m", "property": "electric field gradients and quadrupole couplings", "method": {"name": "r²SCAN", "program": "our DFT code", "known_error": "In our tests on 74 crystals, 83 quadrupole couplings of various elements lay typically 10% from the measured ones, and within 25% four times in five, though small ones can be far off."}, "notes": ["The gradients are for atoms at rest. Vzz is the tensor's principal value of largest size. A coupling is the size of eQVzz/h, for the isotope's tabulated quadrupole moment Q (Stone, IAEA, INDC(NDS)-0833, 2021). A site's number counts its element's sites in the structure's order."], "caution": "Some of these results are doubtful; see the notes after them.", "structure": {"cell": {"a": 13.599, "b": 2.766, "c": 6.925, "beta": 117.13}, "sites": [["Pd", "2a", 0, 0, 0], ["Pd", "4i", 0.2217, 0, 0.1451], ["Ag", "4i", 0.0791, 0, 0.7067], ["Ag", "4i", 0.3621, 0, 0.6023]], "relaxed_in": "r²SCAN", "starting_structure": "a calculated one from the Alexandria database"}, "values": {"sites": {"Pd1": {"Vzz_1e21_V_per_m2": 1.19, "asymmetry": 0.52, "Vzz_axis": "along b (towards a neighbouring Pd)", "isotope": "105Pd", "quadrupole_coupling_size_MHz": 18.9, "highest_NQR_line_MHz": 5.42}, "Pd2": {"Vzz_1e21_V_per_m2": -1.1, "asymmetry": 0.24, "Vzz_axis": "at 76° to its shortest bond (to Pd)", "isotope": "105Pd", "quadrupole_coupling_size_MHz": 17.6, "highest_NQR_line_MHz": 5.21}, "Ag1": {"Vzz_1e21_V_per_m2": 1.61, "asymmetry": 0.74}, "Ag2": {"Vzz_1e21_V_per_m2": 1.9, "asymmetry": 0.99}}}, "ground_state": {"method": "r²SCAN", "program": "our DFT code", "energy_above_hull_meV_per_atom": 88, "magnetic_order": "none"}, "notes_on_the_results": {"notes": ["At Pd1, a coarser mesh of k-points changes the gradient by 8%.", "At Pd2, a coarser mesh of k-points changes the gradient by 5%.", "By Löwdin's projections, Pd1's d orbitals hold 9.48 electrons, and dxy + dx²−y² − (dxz + dyz)/2 − dz² is +0.03, with z along the axis of Vzz; Pd2's d orbitals hold 9.47 electrons, and dxy + dx²−y² − (dxz + dyz)/2 − dz² is −0.06, with z along the axis of Vzz. These counts move charge from anions to cations, so they compare only between sites with like neighbours, and to about 0.03 electron. A positive imbalance makes Vzz more positive, but uneven p orbitals, which aren't counted, often outweigh it.", "The gradient at Pd1 and Pd2 is what is left of large parts that cancel. In our repeats of gradients over 0.3 × 10²¹ V/m² that passed our other checks, our DFT code's and VASP's sizes differed by over a quarter at 3 of 36 sites of Pd and 12 of 55 of Pt.", "At Ag1 and Ag2, a coarser mesh of k-points may change the gradient by up to a quarter, or by 0.04 × 10²¹ V/m² where it is small.", "Where the asymmetry is near 1, Vzz's sign and axis say little.", "The remaining notes are on the crystal's structure and ground state.", "Another structure of this formula, one from Alexandria in space group Immm, lies 82 meV per atom below the crystal."]}, "run_times": {"this_property": ["Our DFT code, r²SCAN single point with electric field gradients, 2 runs (7 atoms): 25 s (1,568 k-points) and 57 s (3,600 k-points) on 16 vCPUs (Intel Xeon).", "Our DFT code, r²SCAN single point (7 atoms, 756 k-points): 58 s on 4 vCPUs (Intel Xeon).", "Together these used 26 vCPU-minutes."]}}